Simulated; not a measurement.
{"formula": "RbCu2MoBr8", "space_group": "P-1", "property": "band gap", "method": {"name": "HSE06, without phonons or spin–orbit coupling", "program": "dft", "known_error": "In our tests on 44 magnetic insulators of 3d metals, HSE06 missed the measured gap, mostly an edge of absorption, by 0.7 eV on average, and was usually too wide."}, "notes": ["Whether the gap is direct is judged in the zone of the magnetic cell, which is twice as large as the crystal's primitive cell and folds its bands.", "An atomic sphere holds only a third to three quarters of a 4d or 5d ion's spin.", "The remaining notes are on the crystal's structure and ground state.", "r²SCAN binds monovalent Cu in halides too weakly against divalent Cu and the metal, by 0.3 to 0.5 eV for each Cu atom in our tests against measurement. So it makes the real CuCl, CuBr and CuI unstable, and halides with less Cu too stable.", "r²SCAN+U+rVV10 can choose the wrong magnetic order, or give one to a crystal that really has none."], "caution": "The crystal's structure or ground state is in some doubt; see the notes after the results.", "values": {"band_gap_eV": 1.3, "gap_type": "indirect, but nearly direct", "least_direct_gap_eV": 1.33, "sizes_of_the_largest_moments_within_atomic_spheres_μB": {"Mo": 2.24, "Cu": 0.56}}, "structure": {"cell": {"a": 6.313, "b": 6.797, "c": 8.932, "alpha": 107.2, "beta": 100.41, "gamma": 86.08}, "sites": [["Rb", "1a", 0, 0, 0], ["Cu", "2i", 0.5636, 0.5044, 0.2063], ["Mo", "1g", 0, 0.5, 0.5], ["Br", "2i", 0.1383, 0.5101, 0.2408], ["Br", "2i", 0.2847, 0.7678, 0.6787], ["Br", "2i", 0.2952, 0.2288, 0.5519], ["Br", "2i", 0.5082, 0.7538, 0.0548]], "relaxed_in": "r²SCAN+U+rVV10 (U = 2.7 eV on Mo)", "starting_structure": "a calculated one from the Alexandria database"}, "ground_state": {"method": "r²SCAN+U+rVV10", "program": "dft", "energy_above_hull_meV_per_atom": 45, "band_gap_eV": 0.66, "magnetic_order": "antiferromagnetic"}, "notes_on_the_results": {"notes": ["The remaining notes are on the crystal's structure and ground state.", "The crystal's relaxation moved far from the starting structure.", "The gap in r²SCAN+U+rVV10 may be too narrow, but a U on Mo or W can also open a gap in a crystal that is really a metal."]}, "run_times": {"this_property": ["HSE06 single point with band energies (24 atoms, 12 k-points, bands at 8 k-points, spin-polarised): 70 s on 32 vCPUs (Intel Xeon)."]}}